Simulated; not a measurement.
{"film": "amorphous In–Ga–Zn oxide (In:Ga:Zn = 1:2:1)", "defect": "one H in an oxygen vacancy", "method": "Plane-wave PAW DFT in VASP 6.6.1, with the potentials In_d, Ga_d_GW, Zn, O and H, at 450 eV, in a periodic amorphous cell of about 72 metal atoms, made self-consistent at the one k-point (¼, ¼, ¼). Each run begins with a rough one in PBEsol, which in a charged cell gives a BRMIX warning, as it starts from neutral atoms. Every run is a single point at a structure that r²SCAN relaxed in our DFT code, in a cell that a learned potential had quenched. A defect's structure is a minimum from a search about one site. It needn't be the lowest there, nor its charge the stable one. The cell has one defect for about 100 O, and a uniform background cancels any charge. Its O are matched to the perfect film's by the least movement, which also names any vacant site, and a distance from the defect is from the nearest of that site and its H. r²SCAN and LAK are meta-GGAs, and HSE06 is a screened hybrid. A quadrupole coupling, as NMR sees it, is C_Q = eQV_zz/h, where V_zz is the largest principal value in size of the electric field gradient at the nucleus, with the atoms at rest and no spin. η is that tensor's asymmetry, from 0 to 1, and near 1 the sign of C_Q means little. Q is 2.85783 for ²H, −25.58 for ¹⁷O, 772 for ¹¹⁵In, 107 for ⁷¹Ga and 122 for ⁶⁷Zn, in mb (Pyykkö, Mol. Phys. 116, 1328, 2018), the last good to 8%. The cores are frozen, so their polarisation is left out. The atoms described are any H, any hydroxyl's O, the nearest metal to any H on metal and, where electrons are trapped, the nearby metal or pair of metals whose spheres gain most s electrons in r²SCAN. Beside an H, those must also match the metals that hold the electrons in our DFT code. If that leaves no O or no metal, the most changed one is added, which is that within 4 Å whose 1s level the defect moves most, up or down. In, Ga and Zn count as bonded to O within 2.65, 2.35 and 2.5 Å, and to H within 2.45, 2.2 and 2.25, and H to O within 1.3.", "film's_making": "The film is modelled by 8 cubic, periodic and stoichiometric cells of 171 atoms, with no surface and no hydrogen of their own. A learned potential cooled each from a melt, at 10 K/ps from 1,900 to 700 K, at no pressure. r²SCAN relaxed the cells to zero pressure, though a cube keeps a shear stress of about 1 GPa, and aged them: it put a vacancy (neutral, and +2) or a proton at each O, or a hydride beside each metal atom, relaxed, undid that and relaxed again, and kept any form that was over 0.04 eV lower with no O–O or metal–metal bond. A wider search can still find lower ones. A sputtered or ALD film isn't made so, and its structure may differ.", "known_errors": "Against PySCF's r²SCAN with all electrons in 11 small molecules, the gradients at In, Ga and Zn were on average 10 to 12% too small with the usual potentials, and 2 to 4% with semicore ones, which free the next s and p shells. With either they were about 4% too small at O, and 3% too large at H. In four cells of amorphous InGaZnO₄, semicore potentials raised In's by 10%, Ga's by 9% and Zn's by 4%. No value here is corrected for that. In five defects' cells with the usual potentials, a cutoff of 600 eV or four k-points moved an element's in r²SCAN by under 1% on average. No larger cell was tried, and no second code has repeated a film.", "lab_check": "Against seven measured couplings of Zn, Ga and O in crystalline oxides and hydroxides, r²SCAN's median miss was 20%, which misses our bar of 15%, LAK's 20% and HSE06's 18%. r²SCAN's were 20 to 26% too small at three Ga, 43% at the one Zn, and up to 17% too large at three O. With semicore potentials, which we tried afterwards, its median miss was 18%. We found none at In or H, or in a film.", "series": "Quadrupole couplings: single H atoms in oxygen vacancies in amorphous In–Ga–Zn oxide (In:Ga:Zn = 1:2:1)", "cell": {"name": "cell 8, site 113", "atoms_with_no_defect": "In18 Ga36 Zn18 O99", "side_Å": 12.93, "film's_density_g/cm³": 5.66}, "charge": "−1", "hydrogen_is": "H on metal", "metals_about_the_vacant_site_in_the_perfect_film": "Ga2Zn", "atoms_within_4_Å_of_the_defect_or_described_below,_by_their_numbers_in_this_cell,_xyz_in_Å": "the vacant site: 2.47 1.50 2.59; H 170: 0.00 0.00 0.00; Ga 44: 2.76 0.48 1.83; Zn 57: -1.06 -0.86 0.73; O 143: 1.01 1.15 1.91; Ga 30: 0.12 1.72 0.23; Ga 45: 0.75 1.19 3.75; In 10: 4.36 2.21 3.29; O 134: 0.53 1.50 -1.64; O 101: 1.95 0.29 4.82; O 138: 2.58 -1.23 2.65; O 108: 2.79 -0.07 0.06; O 92: 0.71 2.95 4.37; O 131: -1.65 2.36 0.29; O 76: -2.43 -1.37 -0.82; Zn 66: 2.27 0.84 -1.63; O 122: -0.88 -2.75 1.12; O 93: 0.35 -2.58 -1.89; O 77: -2.61 -0.28 1.85; O 147: 1.06 3.35 0.29; O 102: 3.75 3.75 4.68; O 118: 2.00 4.84 2.58; Ga 28: 1.97 4.34 4.34; O 132: 5.80 1.09 1.97; Ga 43: 3.13 -1.41 4.42; O 157: -1.05 1.06 3.84; In 0: -1.53 -3.24 -1.15; O 136: -1.24 -0.01 -3.61; Ga 36: 2.67 3.79 -0.50; O 82: 1.97 -3.31 0.51; O 87: 3.96 4.49 0.58; In 3: -0.26 1.89 -3.46; O 99: 5.73 3.77 2.75; In 2: -3.33 1.75 1.32", "about_this_form": ["Its H is bonded as at charge +1, and metals nearby trap the two further electrons. Except in Ga-rich films with no In, such forms nearly always lie over their site's form at +1 in HSE06, even with the Fermi level at the conduction edge."], "nuclei": [{"nucleus": "²H of atom 170", "is": "an H on metal", "neighbours_(and_how_many_O_each_metal_has)": "Zn at 1.54 Å (3 O), Ga at 1.74 Å (4 O); nearest O at 2.28 and 2.45 Å", "C_Q_MHz": {"r²SCAN": 0.087, "LAK": 0.091, "HSE06": 0.089}, "η": {"r²SCAN": 0.33, "LAK": 0.33, "HSE06": 0.35}}, {"nucleus": "¹⁷O of atom 132", "is": "the most changed O within 4 Å", "neighbours_(and_how_many_O_each_metal_has)": "Ga at 1.80 Å (5 O), In at 2.13 Å (5 O), In at 2.25 Å (4 O)", "from_the_defect_Å": 3.41, "in_the_perfect_film": "Ga at 1.86 Å (5 O), In at 2.10 Å (5 O), In at 2.19 Å (5 O)", "moved_from_there_Å": 0.54, "in_the_perfect_film_in_r²SCAN": {"C_Q_MHz": -4.53, "η": 0.94}, "C_Q_MHz": {"r²SCAN": 3.52, "LAK": 3.22, "HSE06": 3.8}, "η": {"r²SCAN": 0.67, "LAK": 0.71, "HSE06": 0.65}}, {"nucleus": "⁶⁷Zn of atom 57", "is": "the nearest metal to an H on metal", "neighbours": "O at 1.94, 2.00 and 2.13 Å; H at 1.54 Å; nearest metal Zn at 2.83 Å", "from_the_defect_Å": 1.54, "in_the_perfect_film": "O at 1.88, 1.95, 2.02 and 2.11 Å; nearest metal Zn at 2.79 Å", "moved_from_there_Å": 0.09, "in_the_perfect_film_in_r²SCAN": {"C_Q_MHz": 23.8, "η": 0.93}, "C_Q_MHz": {"r²SCAN": -27.3, "LAK": 27.6, "HSE06": -28.6}, "η": {"r²SCAN": 0.99, "LAK": 1.0, "HSE06": 0.97}}, {"nucleus": "¹¹⁵In of atom 10", "is": "a metal with a share of the trapped electrons", "neighbours": "O at 2.15, 2.17, 2.25 and 2.30 Å; nearest metal Ga at 2.76 Å", "from_the_defect_Å": 2.13, "in_the_perfect_film": "O at 2.07, 2.10, 2.11, 2.20 and 2.29 Å; nearest metal In at 3.31 Å", "moved_from_there_Å": 0.06, "s_electrons_gained_in_r²SCAN": 0.14, "in_the_perfect_film_in_r²SCAN": {"C_Q_MHz": 372, "η": 0.57}, "C_Q_MHz": {"r²SCAN": 389, "LAK": 387, "HSE06": 407}, "η": {"r²SCAN": 0.8, "LAK": 0.84, "HSE06": 0.82}}, {"nucleus": "⁷¹Ga of atom 44", "is": "a metal with a share of the trapped electrons", "neighbours": "O at 1.86, 1.88 and 1.91 Å; nearest metal In at 2.76 Å", "from_the_defect_Å": 1.31, "in_the_perfect_film": "O at 1.80, 1.85, 1.86 and 1.88 Å; nearest metal Ga at 2.87 Å", "moved_from_there_Å": 0.86, "s_electrons_gained_in_r²SCAN": 0.08, "in_the_perfect_film_in_r²SCAN": {"C_Q_MHz": -19.6, "η": 0.94}, "C_Q_MHz": {"r²SCAN": -13.6, "LAK": -15.1, "HSE06": -14.2}, "η": {"r²SCAN": 0.64, "LAK": 0.56, "HSE06": 0.61}}], "other_atoms_within_4_Å": {"columns": "the atom (and its neighbours), its distance from the defect in Å, C_Q in MHz in the perfect film in r²SCAN, the same here in r²SCAN, LAK and HSE06, and η here in r²SCAN", "rows": ["O 143 (Ga3, was Ga2Zn) 1.64 5.99 6.19 5.80 6.39 0.57", "Ga 30 (4 O and 1 H, was 4 O) 1.74 -3.4 -10.7 -10.9 -10.9 0.52", "Ga 45 (4 O) 2.09 -18.3 -11.9 -11.9 -12.5 0.75", "O 134 (InGaZn) 2.28 5.60 6.41 5.99 6.61 0.54", "O 101 (InGa2) 2.59 5.05 5.35 4.95 5.60 0.54", "O 138 (Ga3) 2.74 4.45 4.66 4.30 4.87 0.39", "O 108 (Ga2Zn) 2.80 5.55 5.70 5.35 5.86 0.43", "O 92 (Ga2Zn2) 2.89 -2.10 2.68 2.51 2.79 0.91", "O 131 (InGaZn) 2.90 5.23 5.65 5.20 5.90 0.47", "O 76 (In3Zn) 2.90 -1.92 2.36 2.15 2.53 0.85", "Zn 66 (4 O) 2.92 -22.4 -23.9 -24.1 -25.0 0.64", "O 122 (In2Zn2) 3.10 4.11 4.06 3.77 4.26 0.40", "O 93 (In2Ga) 3.21 4.49 4.60 4.20 4.86 0.44", "O 77 (In2GaZn) 3.21 1.76 -1.68 -1.61 -1.73 0.43", "O 147 (InGa2) 3.27 5.82 6.29 5.85 6.50 0.43", "O 102 (InGa2) 3.33 5.34 4.58 4.28 4.75 0.33", "O 118 (In2Ga) 3.37 5.19 5.02 4.66 5.25 0.30", "Ga 28 (5 O) 3.37 -18.6 -18.2 -18.3 -18.7 0.95", "Ga 43 (5 O) 3.50 5.5 12.4 12.7 12.9 0.65", "O 157 (Ga2Zn) 3.76 -5.42 4.93 4.63 5.12 0.65", "In 0 (6 O) 3.76 202 225 223 235 0.84", "O 136 (In3Ga) 3.82 1.55 1.61 1.48 1.69 0.64", "Ga 36 (4 O) 3.85 11.1 11.3 11.4 12.0 0.65", "O 82 (InGa2) 3.89 5.22 5.30 -4.95 5.55 0.96", "O 87 (In2Ga) 3.90 5.27 5.41 5.01 5.66 0.52", "In 3 (5 O) 3.96 289 293 289 307 0.16", "O 99 (In3Ga) 3.98 -2.30 2.02 2.02 1.98 0.69", "In 2 (5 O) 3.98 78 -75 -74 -80 1.00"]}, "run_times": ["r²SCAN ground state, with core levels and field gradients, in VASP, 2 runs (171 atoms): 720 to 896 s each on 16 vCPUs (AMD EPYC, Intel Xeon).", "LAK ground state, with core levels and field gradients, in VASP (171 atoms): 960 s on 16 vCPUs (AMD EPYC).", "HSE06 ground state, with core levels and field gradients, in VASP (171 atoms): 4,151 s on 16 vCPUs (AMD EPYC)."]}